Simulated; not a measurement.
{"formula": "BaZn2V2O8", "space_group": "R-3", "property": "relaxed structure and formation energy", "method": {"name": "r²SCAN", "program": "dft", "known_error": "On oxides and halides in our tests, it missed measured formation enthalpies by 0.07 eV per atom and volumes by 1% on average. Its competing phases and elements may have used any of our builds. Put on one zero, their energies agreed within 0.13 meV per atom in nine of ten, but about one magnetic run in fifty ended in another state."}, "notes": ["A learned potential took the relaxation's first steps, and DFT finished it. No distortion of lower symmetry was looked for, except any that an order of spins or orbitals brings, so the crystal may be unstable against one.", "The hull is built from a list of measured and predicted phases of these elements, in the same method. Most of those were relaxed by a learned potential and then loosely by DFT, which in a few left the potential's cell as it was.", "In our tests the cohesive energies of 22 transition metals missed by 0.4 eV per atom on average, and a compound carries its elements' errors in proportion.", "A label such as O1 counts that element's sites, in the structure's order.", "The formation energy is relative to bcc Ba, hcp Zn, bcc V and O₂ molecules.", "Our list of phases has no other structure of this formula, so none was compared.", "In our tests on thirteen oxides of pentavalent V, the gap in r²SCAN was from 13% narrower than the measured one to 30% wider, and more often wider."], "structure": {"cell": {"a": 5.072, "c": 22.479}, "sites": [["Ba", "3a", 0, 0, 0], ["Zn", "6c", 0, 0, 0.1724], ["V", "6c", 0, 0, 0.4236], ["O", "6c", 0, 0, 0.3498], ["O", "18f", 0.0006, 0.3482, 0.7799]], "relaxed_in": "r²SCAN", "before_relaxation": {"source": "a calculated one from the Open Quantum Materials Database", "space_group": "R-3", "cell": {"a": 5.075, "c": 22.06}, "sites": [["Ba", "3a", 0, 0, 0], ["Zn", "6c", 0, 0, 0.1732], ["V", "6c", 0, 0, 0.4217], ["O", "6c", 0, 0, 0.3456], ["O", "18f", 0.0057, 0.3496, 0.7782]]}}, "values": {"formation_energy_eV_per_atom": -2.497, "energy_above_hull_meV_per_atom": 0, "cohesive_energy_eV_per_atom": 5.35, "band_gap_eV": 3.41, "gap_is_direct": false, "least_direct_gap_eV": 3.45, "density_g_per_cm3": 4.95, "volume_Å3_per_atom": 12.84, "magnetic_order": "none", "dimensions_of_bonding": 3, "is_polar": false, "nearest_neighbours_Å": {"V–O": 1.66, "Zn–O": 2.06, "Ba–O": 2.95}, "neighbours": {"Ba": "12 O (6 at 2.95 and 6 at 3.04 Å) [BaO₁₂ cuboctahedron]", "Zn": "6 O (3 at 2.06 and 3 at 2.12 Å) [ZnO₆ octahedron, angles 85 to 96°]", "V": "4 O (1 at 1.66 and 3 at 1.74 Å) [VO₄ tetrahedron]", "O1": "1 V at 1.66 Å and 3 Ba at 2.95 Å", "O2": "1 V at 1.74 Å, 2 Zn at 2.06 and 2.12 Å and 1 Ba at 3.04 Å"}, "shortest_distances_of_other_pairs_Å": {"Zn–Zn": 2.94, "Zn–V": 3.33, "V–V": 3.43, "Ba–V": 3.56, "Ba–Zn": 3.88}, "lowest_mixture_of_other_formulas": [{"formula": "Zn3V2O8", "space_group": "Cmce", "share_of_atoms": 0.5, "formation_energy_eV_per_atom": -2.151, "structure_is_from": "the Materials Project"}, {"formula": "Ba2ZnV2O8", "space_group": "P2_1/c", "share_of_atoms": 0.5, "formation_energy_eV_per_atom": -2.838, "structure_is_from": "the Materials Project"}], "energy_above_that_mixture_meV_per_atom": -3}, "notes_on_the_results": {"notes": ["Through its 12 O, Ba shares faces with 2 Zn, edges with 6 Ba and 6 V, and corners with 6 Zn. Through its 6 O, Zn shares a face with 1 Ba, edges with 3 Zn, and corners with 3 Ba and 6 V. Through its 4 O, V shares edges with 3 Ba, and corners with 6 Zn.", "No moments survive from a start with parallel spins.", "The band gap is indirect, from a point near k = (0.33, 0.33, 0.02) to a point near k = (0.5, −0.13, 0.7). At their nearest, the two edges' k-points lie 0.28 Å⁻¹ apart. The least direct gap lies at a point near k = (0.6, −0.27, 0.64). Here k is in the reciprocal axes of the conventional cell."]}, "run_times": {"relaxation_and_ground_state": ["The learned potential PET-OMat, first guess at the structure, which DFT may not use (13 atoms): 8 s on 4 vCPUs (Intel Xeon).", "r²SCAN single point, 2 runs (13 atoms): 11 s (256 k-points) and 14 s (64 k-points, spin-polarised) on 4 vCPUs (AMD EPYC).", "r²SCAN relaxation (13 atoms, 64 k-points, 7 steps): 13 s on 4 vCPUs (AMD EPYC).", "r²SCAN single point with band energies, 3 runs (13 atoms, 64 k-points): from 10 s (bands at 30 k-points) to 13 s (bands at 69 k-points) on 4 vCPUs (AMD EPYC), summing to 34 s.", "Together these used 5.3 vCPU-minutes."]}}